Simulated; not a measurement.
{"formula": "Sn5S2Br6", "space_group": "C2/m", "property": "relaxed structure and formation energy", "method": {"name": "r²SCAN+rVV10", "program": "our DFT code", "known_error": "On layered crystals in our tests, it missed measured formation enthalpies by 0.08 eV per atom and volumes by 1.9% on average. Its competing phases and elements may have used any of our builds. Put on one zero, their energies agreed within 0.13 meV per atom in nine of ten, but about one magnetic run in fifty ended in another state."}, "notes": ["The values with spin–orbit coupling rest on a further run, with no atom moved. All the others leave it out. In our tests on six compounds, our DFT code and VASP differed by 0.01 eV per atom on average in the coupling's effect on the formation energy.", "The hull is built from a list of measured and predicted phases of these elements, in the same method. Most of those were relaxed by a learned potential and then loosely by DFT, which in a few left the potential's cell as it was.", "A label such as Sn1 counts that element's sites, in the structure's order.", "Our list of phases has no other structure of this formula, so none was compared.", "The gap in r²SCAN+rVV10 is typically 20 to 30% too narrow, by our tests."], "values": {"formation_energy_eV_per_atom": -0.725, "energy_above_hull_meV_per_atom": 12, "cohesive_energy_eV_per_atom": 3.22, "band_gap_eV": 1.6, "gap_is_direct": false, "least_direct_gap_eV": 1.64, "density_g_per_cm3": 4.9, "volume_Å3_per_atom": 29.63, "magnetic_order": "none", "formation_energy_with_spin_orbit_eV_per_atom": -0.713, "band_gap_with_spin_orbit_eV": 1.57, "least_direct_gap_with_spin_orbit_eV": 1.58, "dimensions_of_bonding": 2, "is_polar": false, "nearest_neighbours_Å": {"Sn–S": 2.63, "Sn–Br": 2.95}, "neighbours": {"Sn1": "6 Br (4 at 2.95 and 2 at 2.98 Å) [SnBr₆ octahedron]", "Sn2": "3 S (1 at 2.63 and 2 at 2.68 Å), 5 Br (2 at 3.48 and 3 at 3.65 Å) and 1 Sn at 3.57 Å", "Sn3": "1 S at 2.66 Å and 6 Br (2 at 3.00, 2 at 3.04 and 2 at 3.48 Å) [1 more Br at 4.15 Å]", "S": "4 Sn (1 at 2.63, 1 at 2.66 and 2 at 2.68 Å)", "Br1": "3 Sn (1 at 2.98 and 2 at 3.00 Å)", "Br2": "4 Sn (2 at 2.95 and 2 at 3.48 Å, the nearest two 90° apart)", "Br3": "6 Sn (2 at 3.04, 2 at 3.48 and 2 at 3.65 Å, the nearest two 87° apart)"}, "lowest_mixture_of_other_formulas": [{"formula": "SnBr2", "space_group": "Pnma", "share_of_atoms": 0.692, "formation_energy_eV_per_atom": -0.832, "structure_is_from": "the Materials Project"}, {"formula": "SnS", "space_group": "Pnma", "share_of_atoms": 0.308, "formation_energy_eV_per_atom": -0.522, "structure_is_from": "the Materials Project"}], "energy_above_that_mixture_meV_per_atom": 12}, "structure": {"cell": {"a": 13.469, "b": 4.192, "c": 13.818, "beta": 99.18}, "sites": [["Sn", "2a", 0, 0, 0], ["Sn", "4i", 0.1215, 0, 0.464], ["Sn", "4i", 0.2168, 0, 0.771], ["S", "4i", 0.2825, 0, 0.5994], ["Br", "4i", 0.1222, 0, 0.2001], ["Br", "4i", 0.3664, 0, 0.0577], ["Br", "4i", 0.4165, 0, 0.3442]], "relaxed_in": "r²SCAN+rVV10", "before_relaxation": {"source": "a calculated one, made by putting other elements into a structure from the Materials Project or the Crystallography Open Database and relaxing it with the learned potential PET-OMat", "space_group": "C2/m", "cell": {"a": 14.127, "b": 4.257, "c": 14.199, "beta": 98.78}, "sites": [["Sn", "2a", 0, 0, 0], ["Sn", "4i", 0.1274, 0, 0.4734], ["Sn", "4i", 0.2123, 0, 0.763], ["S", "4i", 0.2862, 0, 0.5994], ["Br", "4i", 0.1403, 0, 0.1876], ["Br", "4i", 0.3834, 0, 0.0744], ["Br", "4i", 0.4145, 0, 0.3559]]}}, "notes_on_the_results": {"notes": ["DFT reaches this structure both by itself and after a learned potential has taken the relaxation's first steps. No distortion of lower symmetry was looked for, except any that an order of spins or orbitals brings, so the crystal may be unstable against one.", "Through its 6 Br, Sn1 shares edges with 4 Sn, and corners with 10 Sn (Sn–Br–Sn 114 to 153°). Through its 3 S and 5 Br, Sn2 shares faces with 4 Sn, edges with 7 Sn, and corners with 5 Sn. Through its 1 S and 6 Br, Sn3 shares faces with 3 Sn, edges with 4 Sn, and corners with 8 Sn.", "The strongest bonds, judged by their lengths, form layers, and the shortest contact between those is Sn–Br at 3.48 Å.", "The formation energy is relative to grey Sn, orthorhombic S₈ and solid Br₂.", "No moments survive from a start with parallel spins.", "The band gap is indirect, from a point near k = (0.03, 0.19, −0.11) to the zone-boundary point k = (1, 0, 0). The least direct gap lies at the zone-boundary point k = (1, 0, 0). Here k is in the reciprocal axes of the conventional cell."]}, "run_times": {"relaxation_and_ground_state": ["Our DFT code, r²SCAN+rVV10 single point, 2 runs (13 atoms): 11 s (36 k-points, spin-polarised) and 22 s (25 k-points) on 4 vCPUs (AMD EPYC).", "Our DFT code, r²SCAN+rVV10 single point (13 atoms, 24 k-points, spin-polarised): 3 s on one H100 GPU.", "Our DFT code, r²SCAN+rVV10 relaxation (13 atoms, 36 k-points, 9 steps): 10 s on 16 vCPUs (AMD EPYC).", "Our DFT code, r²SCAN+rVV10 relaxation (13 atoms, 25 k-points, 9 steps): 15 s on 4 vCPUs (AMD EPYC 9R45).", "Our DFT code, r²SCAN+rVV10 relaxation (13 atoms, 108 k-points, 2 steps): 3 s on one H100 GPU.", "Our DFT code, r²SCAN+rVV10 single point with band energies (13 atoms, 36 k-points, bands at 64 k-points): 6 s on 16 vCPUs (AMD EPYC).", "Our DFT code, r²SCAN+rVV10 single point with band energies (13 atoms, 36 k-points, bands at 18 k-points): 11 s on 4 vCPUs (Intel Xeon 6975P-C).", "Our DFT code, r²SCAN+rVV10+SOC single point with band energies (13 atoms, 25 k-points, bands at 9 k-points): 3 s on one H100 GPU.", "Together these used 8.2 vCPU-minutes and 9 s of an H100."]}}